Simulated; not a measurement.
{"formula": "Sb2S3", "space_group": "P-1", "property": "electric field gradients and quadrupole couplings", "method": {"name": "r²SCAN+rVV10", "program": "dft", "known_error": "In our tests on 74 crystals, 83 quadrupole couplings of various elements lay typically 10% from the measured ones, and within 25% four times in five, though small ones can be far off."}, "notes": ["The gradients are for atoms at rest. Vzz is the tensor's principal value of largest size. A coupling is the size of eQVzz/h, for the isotope's tabulated quadrupole moment Q (Stone, IAEA, INDC(NDS)-0833, 2021). A site's number counts its element's sites in the structure's order.", "Spin–orbit coupling is left out, which can move the gradients at and beside Sb. In our tests it moved some heavy elements' by next to nothing, and Bi's in Bi₂Se₃ by over half.", "The remaining notes are on the crystal's structure and ground state.", "The gap in r²SCAN+rVV10 is typically 20 to 30% too narrow, by our tests."], "caution": "The crystal's structure or ground state is in some doubt; see the notes after the results.", "values": {"sites": {"Sb1": {"Vzz_1e21_V_per_m2": -24.7, "asymmetry": 0.21, "Vzz_axis": "at 57° to its shortest bond (to S)", "isotope": "121Sb", "quadrupole_coupling_size_MHz": 324, "highest_NQR_line_MHz": 96.2}, "Sb2": {"Vzz_1e21_V_per_m2": -26.0, "asymmetry": 0.1, "Vzz_axis": "at 53° to its shortest bond (to S)", "isotope": "121Sb", "quadrupole_coupling_size_MHz": 341, "highest_NQR_line_MHz": 102}, "Sb3": {"Vzz_1e21_V_per_m2": -26.5, "asymmetry": 0.15, "Vzz_axis": "at 52° to its shortest bond (to S)", "isotope": "121Sb", "quadrupole_coupling_size_MHz": 348, "highest_NQR_line_MHz": 104}, "Sb4": {"Vzz_1e21_V_per_m2": -24.6, "asymmetry": 0.06, "Vzz_axis": "at 64° to its shortest bond (to S)", "isotope": "121Sb", "quadrupole_coupling_size_MHz": 323, "highest_NQR_line_MHz": 96.9}, "S1": {"Vzz_1e21_V_per_m2": -14.9, "asymmetry": 0.49, "isotope": "33S", "quadrupole_coupling_size_MHz": 25.0, "highest_NQR_line_MHz": 13.0}, "S2": {"Vzz_1e21_V_per_m2": -14.7, "asymmetry": 0.49, "isotope": "33S", "quadrupole_coupling_size_MHz": 24.7, "highest_NQR_line_MHz": 12.8}, "S3": {"Vzz_1e21_V_per_m2": -16.1, "asymmetry": 0.31, "isotope": "33S", "quadrupole_coupling_size_MHz": 27.0, "highest_NQR_line_MHz": 13.7}, "S4": {"Vzz_1e21_V_per_m2": -14.9, "asymmetry": 0.51, "isotope": "33S", "quadrupole_coupling_size_MHz": 25.0, "highest_NQR_line_MHz": 13.0}, "S5": {"Vzz_1e21_V_per_m2": -14.9, "asymmetry": 0.57, "isotope": "33S", "quadrupole_coupling_size_MHz": 25.0, "highest_NQR_line_MHz": 13.2}, "S6": {"Vzz_1e21_V_per_m2": -15.7, "asymmetry": 0.35, "isotope": "33S", "quadrupole_coupling_size_MHz": 26.4, "highest_NQR_line_MHz": 13.5}}}, "structure": {"cell": {"a": 6.211, "b": 8.804, "c": 10.501, "alpha": 100.19, "beta": 97.85, "gamma": 89.09}, "sites": [["Sb", "2i", 0.0624, 0.1378, 0.1507], ["Sb", "2i", 0.1632, 0.8184, 0.3454], ["Sb", "2i", 0.42, 0.6965, 0.6632], ["Sb", "2i", 0.3882, 0.3664, 0.8343], ["S", "2i", 0.0593, 0.0904, 0.3766], ["S", "2i", 0.0383, 0.27, 0.8752], ["S", "2i", 0.2321, 0.394, 0.2366], ["S", "2i", 0.2777, 0.4308, 0.6141], ["S", "2i", 0.3106, 0.7678, 0.8841], ["S", "2i", 0.4879, 0.892, 0.2608]], "relaxed_in": "r²SCAN+rVV10", "starting_structure": "a guess, made by putting other elements into another crystal's structure, and relaxing or resizing it with learned potentials"}, "ground_state": {"method": "r²SCAN+rVV10", "program": "dft", "energy_above_hull_meV_per_atom": 39, "magnetic_order": "none"}, "notes_on_the_results": {"notes": ["By Löwdin's projections, Sb1's p orbital along the axis of Vzz holds 1.00 electrons, and the two across it 0.73 each on average; Sb2's p orbital along the axis of Vzz holds 1.00 electrons, and the two across it 0.72 each on average; Sb3's p orbital along the axis of Vzz holds 1.01 electrons, and the two across it 0.72 each on average. These counts move charge from anions to cations, so they compare only between sites with like neighbours, and to about 0.03 electron. In our tests such counts followed large changes of a gradient, but not always those of about 10%.", "The remaining notes are on the crystal's structure and ground state.", "The crystal lies 39 meV per atom above another structure of this formula, one from the Materials Project in space group Pnma, whose strongest bonds, judged by their lengths, form chains."]}, "run_times": {"this_property": ["r²SCAN+rVV10 single point with electric field gradients (20 atoms, 72 k-points): 18 s on 16 vCPUs (AMD EPYC).", "r²SCAN+rVV10 single point (20 atoms, 72 k-points): 18 s on 16 vCPUs (AMD EPYC).", "Together these used 9.6 vCPU-minutes."]}}